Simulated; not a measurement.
{"formula": "Sr4BiNTe", "space_group": "I4mm", "property": "orbital make-up of the electronic states", "method": {"name": "r²SCAN+rVV10, with Löwdin's projections of the states", "program": "our DFT code", "known_error": "In our tests on 61 crystals, our DFT code and VASP agreed within 0.05 eV on a centre and 1 point on a share nine times in ten, but another choice of orbitals often changes a share by 10 to 60% of itself, and typically moves a centre by 0.1 eV, or by 0.3 for an early metal's d and 0.7 for a metal's p."}, "notes": ["Our DFT code projects the states on free atoms' orbitals, made orthogonal by Löwdin's method, and our own script averages over energy, so counts and shares are approximate.", "A shell's centre is the mean energy of the middle 80% of its filled states, over all its element's atoms, and its marks are the means around their 10% and 90% points. Its count includes its share of the bonds, so a formally empty shell has one too.", "What a shell has below the lowest energy that is counted, as in the 2s bands of N, O and F, is left out, so its count can be short.", "Energies are from the valence-band top, and states are counted down to −12 eV, or −17 for Bi 6s and Te 5s. A shell may have gaps between its marks, so its centre is a mean and needn't be a level. Weight in a distant band can pull a mark far out, and the centre too.", "The shares of the highest filled and the lowest empty state are means over any states that are degenerate with them. Those within 0.3 eV can differ, since a flatter band nearby can outweigh that state.", "The rest of the states lies in shells that aren't named, such as most elements' outer s, or in no orbital, as between the atoms. Most metals' empty p shells aren't projected on, so their neighbours' counts and shares take in part of that weight.", "The empty d shell of Sr is projected on for the shares, and not for the counts.", "The d shell of Sr is wide enough to take in part of the neighbours' states, so its weight in the filled states can be too high.", "These states are calculated without spin–orbit coupling, which would split Bi 6p and Te 5p.", "The remaining notes are on the crystal's structure and ground state.", "Without spin–orbit coupling, the gap in r²SCAN+rVV10 of a compound of Pb, Bi or Po can be far wider than the real one, as it is in PbTe and Bi₂Te₃.", "With spin–orbit coupling a gap in r²SCAN+rVV10 is usually too narrow, so it needn't be nearer the real one than the gap without."], "structure": {"cell": {"a": 5.073, "c": 17.073}, "sites": [["Sr", "2a", 0, 0, 0], ["Sr", "2a", 0, 0, 0.3198], ["Sr", "4b", 0, 0.5, 0.1603], ["Bi", "2a", 0, 0, 0.8003], ["N", "2a", 0, 0, 0.1457], ["Te", "2a", 0, 0, 0.5173]], "relaxed_in": "r²SCAN+rVV10", "starting_structure": "a calculated one, made by putting other elements into a structure from the Materials Project or the Crystallography Open Database and relaxing it with the learned potential PET-OMat"}, "values": {"filled_shells": {"Bi 6s": {"electrons_per_atom": 1.8, "centre_eV": -9.77, "lower_mark_eV": -9.9, "upper_mark_eV": -9.7}, "Bi 6p": {"electrons_per_atom": 4.9, "centre_eV": -1.19, "lower_mark_eV": -2.1, "upper_mark_eV": -0.7}, "N 2p": {"electrons_per_atom": 4.9, "centre_eV": -1.04, "lower_mark_eV": -1.8, "upper_mark_eV": -0.4}, "Te 5s": {"electrons_per_atom": 1.8, "centre_eV": -11.21, "lower_mark_eV": -11.3, "upper_mark_eV": -11.2}, "Te 5p": {"electrons_per_atom": 5.3, "centre_eV": -2.9, "lower_mark_eV": -3.4, "upper_mark_eV": -2.0}}, "shares_within_0.3_eV_of_the_valence_band_top_percent": {"N 2p": 68, "Sr 4d": 15, "Bi 6p": 8, "Te 5p": 4, "the rest": 5}, "shares_within_0.3_eV_of_the_conduction_band_bottom_percent": {"Sr 4d": 89, "Bi 6p": 2, "Te 5p": 1, "the rest": 7}, "shares_of_the_highest_filled_state_percent": {"N 2p": 64, "Bi 6p": 15, "Sr 4d": 12, "Te 5p": 6, "the rest": 4}, "shares_of_the_lowest_empty_state_percent": {"Sr 4d": 94, "the rest": 6}}, "ground_state": {"method": "r²SCAN+rVV10", "program": "our DFT code", "energy_above_hull_meV_per_atom": 31, "magnetic_order": "none"}, "run_times": {"this_property": ["Our DFT code, r²SCAN+rVV10 single point with density of states, 2 runs (7 atoms, 6×6×6 k-mesh, 12×12×12 k-mesh for the density of states): 24 to 30 s each on 16 vCPUs (AMD EPYC).", "Of these, the runs added for the analysis of the shells (methods run: r²SCAN+rVV10) used 8.0 vCPU-minutes.", "Of these, the runs added for the analysis of the band edges (methods run: r²SCAN+rVV10) used 6.4 vCPU-minutes.", "A calculation may also rest on runs that weren't added for it."]}}